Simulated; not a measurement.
{"formula": "Rb2Ac2PaSe6", "space_group": "C2/m", "property": "refractive index and optical absorption", "method": {"name": "r²SCAN+rVV10 by independent particles, moved to HSE06's gap, without excitons, local fields, phonons or spin–orbit coupling", "program": "dft", "known_error": "We have no test on magnets, and in our tests on 54 other crystals with direct gaps over 1.2 eV, it missed the refractive index measured below the gap by 3% on average."}, "notes": ["Spin–orbit coupling, which is left out, splits a partly filled f shell, and may change the gap and this spectrum markedly.", "The onsets share the error of HSE06's gap. We have no test on such magnets, and in our tests on four magnetic dioxides of actinides HSE06 missed the measured gap by 0.3 eV on average.", "Coordinates of k are in the reciprocal axes of the conventional cell.", "The remaining notes are on the crystal's structure and ground state.", "Few compounds of Pa have been made, so a missing competing phase is likelier than usual.", "A partly filled 5f shell has several states in r²SCAN, and a calculation can end in one that is up to 0.1 eV per atom above the lowest, with another gap and another ranking of the magnetic orders.", "r²SCAN puts the filled 5f levels of protactinium too high and the empty ones too low, so the real gap may be much wider than r²SCAN's.", "With spin–orbit coupling a gap in r²SCAN+rVV10 is usually too narrow, so it needn't be nearer the real one than the gap without.", "r²SCAN+rVV10 can choose the wrong magnetic order, or give one to a crystal that really has none."], "caution": "Some of these results are doubtful; see the notes after them.", "structure": {"cell": {"a": 7.769, "b": 13.273, "c": 8.383, "beta": 108.15}, "sites": [["Rb", "4g", 0, 0.1711, 0], ["Ac", "4h", 0, 0.3346, 0.5], ["Pa", "2c", 0, 0, 0.5], ["Se", "4i", 0.2392, 0, 0.2982], ["Se", "8j", 0.2239, 0.157, 0.7016]], "relaxed_in": "r²SCAN+rVV10", "starting_structure": "a calculated one from the Alexandria database"}, "values": {"refractive_index_at_long_wavelengths": 2.08, "electronic_permittivity": 4.33, "refractive_index_at_589_nm": 2.18, "refractive_index_at_589_nm_by_polarisation": {"perpendicular to the ab plane": 2.05, "along a": 2.24, "along b": 2.24}, "birefringence_at_long_wavelengths": 0.142, "birefringence_at_589_nm": 0.188, "abbe_number": null, "onset_of_direct_absorption_at_1_per_μm_eV": 2.41, "onset_above_band_gap_eV": 0.03, "onset_of_direct_absorption_at_10_per_μm_eV": 4.48, "direct_absorption_at_589_nm_per_μm": 0, "efficiency_of_an_ideal_solar_cell_0.5_μm_thick_by_direct_absorption_percent": 9.3}, "ground_state": {"method": "r²SCAN+rVV10", "program": "dft", "energy_above_hull_meV_per_atom": 57, "magnetic_order": "ferromagnetic", "kind_of_order_is_decided_in_this_method": false}, "notes_on_the_results": {"notes": ["Every transition is moved up by 1.41 eV, which makes the least direct gap 2.38 eV, as in HSE06. That is also its band gap.", "The transition across r²SCAN+rVV10's least direct gap, at the zone-boundary point k = (0.5, 0.5, −0.5), is forbidden or nearly so: its Kane energy 2|p|²/m is under 0.01 eV. The first transition at that point whose mean Kane energy is 1 eV or more lies 2.23 eV higher.", "Some polarisation reaches 1 per μm at 2.39 eV, and at 3.34 eV all of them do, a spread of 0.95 eV. The first polarisation lies along a and the last at 49° from c, 61° apart. In between, the strongest absorption falls back to 0.68 per μm, at 2.91 eV.", "Up to 9 eV, the mean ε₂, smoothed by 0.1 eV, has peaks of 0.35 at 2.5 eV, 5.1 at 4.9 eV, 5.1 at 6.5 eV and 6.3 at 8.2 eV.", "The mean index doesn't rise from 656 nm to 486, where it is 2.15 and 2.11, so it has no Abbe number.", "Sunlight (AM1.5G) offers 7.8 mA/cm² above the band gap of 2.38 eV, of which a film 500 nm thick on a mirror, with no reflection at its front, absorbs 4.9. With only the radiative loss of a perfect absorber with that gap, a film's efficiency would be 9.3%. That is as uncertain as the absorption near the edge.", "The shift exceeds the gap that it corrects, so the strength of the absorption near the edge is uncertain. Where that absorption is strong, the index is uncertain too, even at long wavelengths. In a magnet one shift for all transitions is crude, and those within an ion's own shell, which colour many such crystals, are missing. With Pa, spin–orbit coupling could lower the edge by anything from almost nothing to about 1.2 eV, and no value from this spectrum is corrected for that. If p, d or f levels of Pa form a band edge, spin–orbit coupling mixes them, which can brighten a weak or forbidden transition, though not one that parity forbids, and can shrink the spread between polarisations. r²SCAN+rVV10 misplaces the f levels of Pa, so the transitions from or to them are unreliable.", "The remaining notes are on the crystal's structure and ground state.", "The ground state's moments on protactinium are the spins alone, without the orbital moments that spin–orbit coupling brings. The real moments on protactinium, and their order, may be quite different, or they may vanish.", "The magnetic order is undecided, since the lowest states are too close to rank with confidence. The spins lie 7.7 Å or more apart and hardly couple, so they would be paramagnetic at all but the lowest temperatures."]}, "run_times": {"this_property": ["HSE06 single point with band energies, 2 runs (11 atoms, 18 k-points, bands at 5 k-points, spin-polarised): 5.8 to 7.2 min each on 32 vCPUs (Intel Xeon).", "PBEsol+U single point, 2 runs (11 atoms, 8 k-points, spin-polarised): 28 to 71 s each on 4 vCPUs (Intel Xeon).", "PBEsol+U search for the lowest filling of the orbitals (11 atoms, 8 k-points, spin-polarised, light settings): 46 s on 4 vCPUs (Intel Xeon).", "r²SCAN+rVV10 single point with independent-particle optics, 2 runs (11 atoms, 100 k-points, spin-polarised): 1.7 min (1 k-point for the optics, 56 empty bands) and 7.4 min (106 empty bands, k·p interpolation between the k-points) on 16 vCPUs.", "Together these used 9.5 vCPU-hours."]}}